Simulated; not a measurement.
{"formula": "C8H12ClN3O", "space_group": "P-1", "property": "refractive index and optical absorption", "method": {"name": "r²SCAN+rVV10 by independent particles, moved to HSE06's gap, without excitons, local fields, phonons or spin–orbit coupling", "program": "dft", "known_error": "In our tests on three crystals of molecules or rare-gas atoms the refractive index was 6 to 9% too high, partly because their relaxed cells are denser than the measured ones."}, "notes": ["Local fields, which are strong in a molecule or a molecular ion, would lower the index most along its bonds, and can halve the birefringence, though they hardly changed a carbonate's.", "The onsets rest on HSE06's gap, which is too narrow in such crystals, and leave out excitons, which lower a real edge and so take back much of that error, or reverse it. In our two tests, that gap lay 0.3 and 0.4 eV above the measured edge of absorption.", "Coordinates of k are in the reciprocal axes of the conventional cell.", "The remaining notes are on the crystal's structure and ground state.", "In a crystal of molecules, the gap in r²SCAN+rVV10 was typically 35 to 45% narrower than by G₀W₀ in our tests."], "structure": {"cell": {"a": 6.264, "b": 7.604, "c": 10.401, "alpha": 68.39, "beta": 81.06, "gamma": 90.9}, "sites": [["C", "2i", 0.0229, 0.2607, 0.4709], ["C", "2i", 0.0443, 0.2909, 0.5931], ["C", "2i", 0.1325, 0.7437, 0.3006], ["C", "2i", 0.1791, 0.7981, 0.5467], ["C", "2i", 0.1838, 0.2653, 0.2477], ["C", "2i", 0.3334, 0.8085, 0.3159], ["C", "2i", 0.3562, 0.8321, 0.4395], ["C", "2i", 0.3769, 0.2439, 0.8517], ["H", "2i", 0.0837, 0.3695, 0.1869], ["H", "2i", 0.1173, 0.7214, 0.2051], ["H", "2i", 0.1125, 0.1222, 0.2726], ["H", "2i", 0.1025, 0.2327, 0.993], ["H", "2i", 0.2006, 0.3441, 0.6021], ["H", "2i", 0.2004, 0.8164, 0.6425], ["H", "2i", 0.2007, 0.0178, 1.0004], ["H", "2i", 0.3465, 0.2833, 0.1876], ["H", "2i", 0.3469, 0.5123, 0.847], ["H", "2i", 0.4296, -0.0079, 0.8366], ["H", "2i", 0.5136, 0.879, 0.4517], ["H", "2i", 0.4646, 0.5085, 0.2864], ["O", "2i", 0.2059, 0.2942, 0.3737], ["N", "2i", 0.2269, 0.1607, 0.9666], ["N", "2i", 0.4078, 0.4317, 0.7921], ["N", "2i", 0.4896, 0.132, 0.7979], ["Cl", "2i", 0.2447, 0.7234, 0.9428]], "relaxed_in": "r²SCAN+rVV10", "starting_structure": "a measured one from the Crystallography Open Database"}, "values": {"refractive_index_at_long_wavelengths": 1.74, "electronic_permittivity": 3.02, "refractive_index_at_589_nm": 1.78, "refractive_index_at_589_nm_by_polarisation": {"at 45° from b": 1.62, "at 47° from c": 1.77, "at 49° from c": 1.93}, "birefringence_at_long_wavelengths": 0.28, "birefringence_at_589_nm": 0.314, "abbe_number": 27, "onset_of_direct_absorption_at_1_per_μm_eV": 4.73, "onset_above_band_gap_eV": 0.08, "onset_of_direct_absorption_at_10_per_μm_eV": 4.75, "direct_absorption_at_589_nm_per_μm": 0, "efficiency_of_an_ideal_solar_cell_0.5_μm_thick_by_direct_absorption_percent": 0.0}, "ground_state": {"method": "r²SCAN+rVV10", "program": "dft", "energy_above_hull_meV_per_atom": 161, "magnetic_order": "none"}, "notes_on_the_results": {"notes": ["Every transition is moved up by 0.84 eV, which makes the least direct gap 4.73 eV, as in HSE06. The band gap in HSE06 is 4.65 eV, and without phonons nothing is absorbed between the two.", "The transition across r²SCAN+rVV10's least direct gap, at the zone-boundary point k = (0.5, 0, 0.5), is allowed: its Kane energy 2|p|²/m is 1.11 eV, as a mean over polarisations.", "Some polarisation reaches 1 per μm at 4.73 eV, and at 5.21 eV all of them do, a spread of 0.47 eV. The first polarisation lies at 28° from c and the last nearly perpendicular to the ac plane, 63° apart.", "Up to 12 eV, the mean ε₂, smoothed by 0.1 eV, has peaks of 4.2 at 5.5 eV, 2.9 at 6.5 eV and 2.0 at 7.9 eV.", "The remaining notes are on the crystal's structure and ground state.", "Its volume ends 7% smaller than in the measured structure from which it began. The calculation leaves out thermal and zero-point expansion."]}, "run_times": {"this_property": ["HSE06 single point with band energies (50 atoms, 18 k-points, bands at 7 k-points): 26 s on 16 vCPUs (AMD EPYC).", "r²SCAN+rVV10 single point with independent-particle optics (50 atoms, 48 k-points, 187 bands, k·p interpolation between the k-points): 45 s on 16 vCPUs (AMD EPYC).", "r²SCAN+rVV10 single point with independent-particle optics (50 atoms, 48 k-points, 1 k-point for the optics, 74 empty bands): 27 s on 16 vCPUs (AMD EPYC).", "Together these used 26 vCPU-minutes."]}}